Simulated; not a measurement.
{"formula": "Ti2FeRh5B2", "space_group": "P4/mbm", "property": "surface energy and work function", "of": {"face": "(1 1 0)", "terminations": ["B, with TiRh2 at 0.67 Å beneath it as cut", "2 Rh, with Ti2Rh2B2 at 1.37 Å beneath it as cut"]}, "method": {"name": "r²SCAN on a slab", "program": "dft"}, "notes": ["The cut breaks 25.7 Ti–Rh (2.72 to 2.89 Å), 15.4 Rh–Rh (2.68 to 2.93 Å), 10.3 Fe–Rh (2.56 Å), 10.3 Ti–B (2.79 Å) and 5.1 Rh–B (2.21 Å) bonds per nm², for the two new faces together.", "The slab's two sides differ, so its energy and stress are their means, and any pair of numbers is in the order of the terminations.", "The slab is bare and stoichiometric. A learned potential (PET-OMat) chose its cut and starting positions, from which r²SCAN relaxed it, with its middle held.", "The remaining notes are on the crystal's structure and ground state.", "r²SCAN puts the magnetic metals Cr, Fe and Co too low in energy beside many of their compounds, so one that has been made can seem unstable, most of all where that element is among its competing phases.", "r²SCAN can give a metal moments that are too large, or that the real one lacks, and can choose the wrong order."], "caution": "Some of these results are doubtful; see the notes after them.", "structure": {"cell": {"a": 9.123, "c": 3.013}, "sites": [["Ti", "4g", 0.176, 0.676, 0], ["Fe", "2a", 0, 0, 0], ["Rh", "2c", 0, 0.5, 0.5], ["Rh", "8j", 0.0718, 0.2153, 0.5], ["B", "4g", 0.3747, 0.8747, 0]], "relaxed_in": "r²SCAN", "starting_structure": "a calculated one from the Materials Project", "slab": {"atoms": 40, "thickness_A": 12.9, "surface_cell": {"a": 3.01, "b": 12.9, "gamma": 90.0}}}, "values": {"mean_surface_energy_J_per_m2": null, "work_function_eV": null}, "ground_state": {"method": "r²SCAN", "program": "dft", "energy_above_hull_meV_per_atom": 63, "magnetic_order": "ferromagnetic"}, "notes_on_the_results": {"notes": ["The slab, or the cell that it's set against, may not have kept the crystal's state of spins and orbitals. So its figures are unreliable, and none is given as a value."], "on_the_method": {"known_error": "None applies, since it gives no value."}}, "run_times": {"this_property": ["The learned potential PET-OMat, first guess at the structure, which DFT may not use (20 atoms): 8 s on 4 vCPUs (AMD EPYC).", "The learned potential PET-OMat, screening and relaxations of candidate slabs, 5 runs: from 40 s (at most 96 atoms, 1 face) to 2.1 min (at most 96 atoms, 7 faces) on 16 vCPUs (AMD EPYC), summing to 6.5 min.", "r²SCAN relaxation in a fixed cell, 6 runs (spin-polarised, cell with vacuum): from 2.9 min (40 atoms, 48 k-points, 6 steps) to 29 min (60 atoms, 24 k-points, 5 steps) on 16 vCPUs, summing to 73 min.", "r²SCAN single point, 9 runs (spin-polarised): from 2.7 min (40 atoms, 108 k-points, cell with vacuum) to 12 min (60 atoms, 54 k-points, cell with vacuum) on 16 vCPUs, summing to 52 min.", "Together these used 35 vCPU-hours.", "These runs were for 6 cuts of its faces together."]}}